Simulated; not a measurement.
{"formula": "RbTl2InCl4", "space_group": "P2/m", "property": "spin–orbit splittings at the band edges", "method": {"name": "r²SCAN with spin–orbit coupling", "program": "dft", "known_error": "In our tests on 11 semiconductors with no atom heavier than tellurium, r²SCAN's split-off energies were typically 5% under the measured ones (in Carrier and Wei, arXiv:cond-mat/0403409), while its gaps are usually too narrow, and its spin splittings have had only one test against measurement (Sakano et al., arXiv:1205.3005)."}, "notes": ["The bands, and so the gap, were made self-consistent with spin–orbit coupling, with no atom moved.", "The crystal has an inversion, which with time reversal keeps every level twofold, so no band's spins are split.", "Coordinates of k are in the reciprocal axes of the conventional cell.", "The remaining notes are on the crystal's structure and ground state.", "Without spin–orbit coupling, the gap in r²SCAN+rVV10 of a halide of Tl or Pb is typically about 10% too narrow.", "With spin–orbit coupling a gap in r²SCAN+rVV10 is usually too narrow, so it needn't be nearer the real one than the gap without."], "structure": {"cell": {"a": 7.829, "b": 4.527, "c": 7.831, "beta": 109.47}, "sites": [["Rb", "1a", 0, 0, 0], ["Tl", "1e", 0.5, 0.5, 0], ["Tl", "1g", 0.5, 0, 0.5], ["In", "1f", 0, 0.5, 0.5], ["Cl", "2m", 0.2495, 0, 0.7478], ["Cl", "2n", 0.2515, 0.5, 0.2532]], "relaxed_in": "r²SCAN+rVV10", "starting_structure": "a calculated one from the Alexandria database"}, "values": {"r²SCAN_gap_without_the_coupling_eV": 2.34, "r²SCAN_gap_with_the_coupling_eV": 2.19, "valence_top_at": "zone-boundary point k = (0.5, 0.5, −0.5)", "conduction_bottom_at": "Γ", "valence_spin_splitting_meV": 0, "valence_spin_splitting_coefficient_α_eV_Å": 0, "conduction_spin_splitting_meV": 0, "conduction_spin_splitting_coefficient_α_eV_Å": 0}, "ground_state": {"method": "r²SCAN+rVV10", "program": "dft", "energy_above_hull_meV_per_atom": 71, "magnetic_order": "none"}, "notes_on_the_results": {"notes": ["Without the coupling, neither edge is a threefold level that lies clear of the other bands, so no split-off energy is given."]}, "run_times": {"this_property": ["r²SCAN single point, 2 runs (8 atoms): 9 s (32 k-points) and 12 s (128 k-points) on 4 vCPUs (Intel Xeon).", "r²SCAN single point with band energies, 2 runs (8 atoms, 32 k-points): 14 s (bands at 30 k-points) and 20 s (bands at 94 k-points) on 4 vCPUs (Intel Xeon).", "r²SCAN+SOC single point with band energies (8 atoms, 32 k-points, with a search for the band edges over many further k-points): 21 s on 16 vCPUs (Intel Xeon).", "Together these used 9.3 vCPU-minutes."]}}